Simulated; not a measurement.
{"material": "amorphous SiO₂/largely crystalline HfO₂ with an oxide layer of 75% Yb and 25% Be", "family": "dipole layers between amorphous silica and largely crystalline hafnia", "design": {"dopant": "Be", "codopant": "Yb", "share": 75}, "added_cations_1e14_per_cm2": {"Be": 1.81, "Yb": 5.44}, "method": "Learned potentials made this structure. NEP89 quenched the two films, and PET-MAD relaxed them, and then, with every mass set to 25 u, melted the middle of the stack at 5000 K, held it at 3200 K for 4.5 ps, cooled it to 1400 K in 9 ps and then to 100 K, and relaxed it. r²SCAN in VASP at 420 eV (PAW, Γ point, dipole correction) then relaxed it for up to 12 steps, towards 0.12 eV/Å. Atoms tagged 0 stayed where the potentials put them, and those tagged 2 moved as one body. A threshold shift is the vacuum step of a blank, which is the same stack with a layer of HfO₂, less this stack's. The learned potential is poor for open 4f shells, so it melted Lu in place of Yb, and only the DFT relaxation tells the two apart. There Yb is trivalent, with its 4f electrons held in the core, so their levels are left out of the gap. Our DFT code has no PAW file of Eu, Gd or Yb with 4f in the core, so VASP calculated these cells. The undoped ones are our DFT code's.", "check_against_measurements": "This method missed its check: for six elements, differences between mean shifts were 0.32 V off, where 0.25 was allowed and predicting no change gives 0.44. That supports a large change's direction, and not its size. The other quantities are unchecked. No measured shift was compared for Be. No measured shift was compared for Yb.", "limits": "There is no silicon channel, gate metal or fixed charge, and the layer was put at the interface by hand. The potentials have no explicit long-range electrostatics. PET-MAD's energies favour large dipoles more than r²SCAN's do, so it probably exaggerates differences between layers. The slab's free faces can set its gap. The melt's height is fixed by an assumed volume for each oxide, which the added thickness mostly repeats.", "note": "This is one small glass. Its step scatters from glass to glass by 0.6 to 1.2 V, depending on the layer, so only the mean of many is a prediction. A state's shares are of its weight inside VASP's PAW spheres, and another division would give other shares.", "zero_of_the_shifts": "The blank only adds HfO₂ to HfO₂, which should shift nothing, yet its vacuum step lies 0.26 ± 0.05 V from that of the stack with no layer, for an unknown cause. So the zero of these shifts is unsure by about that much, and those from the blank were mostly more negative than the measured ones.", "threshold_shift_of_all_cells_V": {"mean": -0.31, "standard_error": 0.082, "cells": 125, "mean_from_the_stack_with_no_layer": -0.051}, "r2SCAN": {"vacuum_step_hafnia_less_silica_eV": -2.586, "slab_gap_eV": 3.055, "highest_filled_state_shares": {"Si": 0.0, "O": 0.93, "Hf": 0.0, "Yb": 0.06, "Be": 0.0}, "lowest_empty_state_shares": {"Si": 0.01, "O": 0.15, "Hf": 0.83, "Yb": 0.0, "Be": 0.0}, "threshold_shift_V": 1.213, "largest_force_left_eV_per_angstrom": 0.066, "dopants": {"Be": {"effective_coordination_number": 2.9, "oxygen_bond_angstrom": 1.539, "share_of_its_oxygens_on_Si": 0.83, "share_of_its_oxygens_on_Hf": 0.17}, "Yb": {"effective_coordination_number": 5.24, "oxygen_bond_angstrom": 2.206, "share_of_its_oxygens_on_Si": 0.68, "share_of_its_oxygens_on_Hf": 0.42}}, "Si_O_Si_bridges": 36, "oxygens_on_one_Si": 24, "O_O_bonds": 0}, "structure_from_the_learned_potentials": {"cell_angstrom": [10.5, 10.5, 29.0], "elements": "Si Si Si O Si O Si O O O O Si Si Si Si O O Si O Si Si O O Si O Si O O Si O O Si O Si O Si Si O Si Si Si O O O O O O O O Si O O O O Si O O O O O O O O O O O O O O O O O O Hf Hf O O O O O O O O O Hf O O O O O O O O Hf O O O Hf O Hf O O Hf O Hf Hf Hf O O O Hf O O Hf Hf O O Hf O O Hf Hf O O O Hf Hf O O Hf Hf O Hf O O O O Hf Hf O O Hf O O O O Yb Yb Be Be O O O Yb O O Yb O O O Yb O Yb", "tags": "1011110001110111010111011010011010000100011100000101010010010000010101112111121121112221222121112212112211222222221122221121211112112121121212211111111111111111111", "positions_angstrom": [[4.298, 7.226, 10.618], [4.583, 10.281, 6.351], [4.698, 4.075, 13.099], [9.336, 0.404, 17.607], [1.16, 6.292, 19.077], [7.879, 3.926, 10.353], [7.96, 3.932, 8.737], [3.571, 0.845, 5.593], [2.392, 4.998, 7.855], [4.122, 0.565, 15.316], [5.777, 6.699, 9.932], [7.024, 4.282, 14.926], [2.43, 1.911, 6.11], [3.471, 9.95, 11.128], [1.843, 4.982, 13.732], [3.012, 0.647, 10.088], [4.439, 0.126, 7.954], [2.297, 6.537, 16.367], [9.932, 1.533, 7.61], [8.113, 7.066, 14.401], [9.441, 10.153, 11.16], [4.734, 8.551, 15.699], [4.771, 2.489, 9.132], [6.272, 8.903, 15.691], [2.251, 5.195, 15.4], [3.667, 1.329, 8.756], [3.18, 6.303, 9.943], [2.744, 3.464, 5.682], [8.448, 7.494, 6.908], [4.835, 7.145, 12.114], [4.178, 8.766, 10.151], [3.612, 7.319, 6.638], [6.244, 4.545, 16.328], [7.721, 10.218, 6.17], [0.664, 5.128, 5.989], [2.115, 6.365, 8.687], [6.062, 6.389, 8.377], [9.294, 8.164, 14.197], [2.249, 4.91, 6.23], [8.604, 1.15, 8.463], [9.87, 1.815, 6.006], [3.577, 6.674, 17.272], [10.124, 8.788, 10.539], [8.657, 6.608, 10.464], [9.361, 3.34, 5.668], [0.924, 1.578, 5.541], [7.606, 2.42, 8.278], [9.434, 7.773, 8.186], [8.337, 8.736, 5.868], [9.825, 7.387, 9.711], [4.711, 6.505, 7.516], [2.344, 9.192, 11.982], [7.852, 10.403, 7.782], [8.143, 9.694, 12.083], [9.651, 4.77, 6.412], [9.295, 4.494, 7.984], [0.711, 6.54, 9.471], [6.132, 10.405, 5.824], [3.072, 6.178, 5.582], [8.288, 5.46, 14.959], [4.128, 8.732, 6.052], [7.008, 7.414, 7.602], [8.808, 6.131, 6.078], [6.715, 4.896, 8.366], [2.352, 7.602, 7.648], [2.048, 1.265, 19.361], [8.712, 0.802, 5.426], [4.723, 10.444, 12.019], [2.51, 1.845, 7.737], [8.982, 0.696, 9.978], [7.593, 2.791, 14.924], [7.198, 7.48, 15.786], [8.7, 1.726, 23.5], [2.981, 9.626, 15.981], [8.726, 0.15, 19.489], [9.0, 0.312, 14.504], [6.834, 9.461, 14.269], [8.67, 3.477, 21.546], [4.708, 1.78, 19.865], [7.494, 4.403, 19.033], [1.015, 8.712, 23.574], [7.123, 9.368, 19.376], [4.848, 4.786, 19.914], [2.318, 5.263, 19.562], [4.824, 5.214, 22.03], [8.703, 8.718, 23.51], [8.667, 10.465, 21.554], [1.526, 10.203, 14.663], [5.944, 3.468, 21.734], [3.454, 1.719, 23.512], [8.673, 6.976, 21.544], [6.403, 6.774, 18.612], [0.7, 6.971, 21.745], [2.773, 3.26, 19.482], [6.158, 4.738, 13.614], [1.026, 6.098, 17.411], [3.455, 8.709, 23.5], [7.414, 6.967, 23.126], [3.924, 3.424, 17.912], [10.08, 5.222, 22.031], [8.937, 7.032, 18.046], [10.472, 0.293, 12.223], [7.408, 3.472, 23.126], [3.421, 6.948, 21.552], [8.013, 7.589, 19.613], [5.728, 0.146, 18.586], [10.08, 8.717, 22.043], [3.414, 10.471, 21.555], [3.415, 3.459, 21.546], [3.453, 5.205, 23.506], [10.08, 1.72, 22.038], [1.013, 1.72, 23.568], [1.01, 5.22, 23.564], [7.411, 10.469, 23.134], [8.196, 1.185, 15.993], [7.331, 7.019, 13.022], [0.692, 3.47, 21.748], [2.165, 10.466, 23.144], [6.264, 8.715, 23.558], [0.693, 10.467, 21.76], [4.122, 2.308, 16.057], [7.61, 5.764, 17.3], [6.259, 5.218, 23.556], [4.489, 8.877, 19.872], [8.7, 5.226, 23.497], [0.782, 1.242, 17.646], [5.832, 3.227, 18.899], [5.202, 3.828, 11.577], [0.859, 3.314, 18.361], [2.163, 6.962, 23.137], [2.652, 9.761, 19.39], [10.297, 5.504, 19.807], [4.823, 1.719, 22.036], [9.659, 8.856, 19.951], [6.261, 1.725, 23.559], [9.885, 1.804, 19.872], [7.203, 1.526, 19.273], [4.831, 8.713, 22.034], [9.419, 3.735, 19.208], [5.939, 10.469, 21.75], [1.543, 9.898, 17.595], [2.164, 3.466, 23.135], [5.946, 6.964, 21.735], [4.462, 3.003, 14.26], [0.985, 3.592, 13.968], [10.079, 2.08, 16.006], [4.221, 6.72, 19.21], [7.1, 5.604, 11.411], [8.422, 9.579, 13.716], [5.276, 3.091, 10.321], [3.282, 4.844, 12.982], [9.175, 4.317, 17.296], [1.824, 7.778, 19.342], [0.552, 3.987, 16.243], [1.062, 6.27, 13.253], [2.02, 7.812, 15.428], [0.439, 1.333, 13.996], [3.911, 10.241, 17.863], [2.086, 2.12, 16.347], [6.773, 10.031, 16.787], [6.084, 8.937, 12.357], [5.82, 1.878, 17.249], [1.013, 8.411, 13.394]]}, "structure_after_r2SCAN": {"cell_angstrom": [10.5, 10.5, 29.0], "elements": "Si Si Si O Si O Si O O O O Si Si Si Si O O Si O Si Si O O Si O Si O O Si O O Si O Si O Si Si O Si Si Si O O O O O O O O Si O O O O Si O O O O O O O O O O O O O O O O O O Hf Hf O O O O O O O O O Hf O O O O O O O O Hf O O O Hf O Hf O O Hf O Hf Hf Hf O O O Hf O O Hf Hf O O Hf O O Hf Hf O O O Hf Hf O O Hf Hf O Hf O O O O Hf Hf O O Hf O O O O Yb Yb Be Be O O O Yb O O Yb O O O Yb O Yb", "tags": "1011110001110111010111011010011010000100011100000101010010010000010101112111121121112221222121112212112211222222221122221121211112112121121212211111111111111111111", "positions_angstrom": [[4.34, 7.28, 10.625], [4.583, 10.281, 6.351], [4.757, 4.321, 12.991], [9.504, 0.682, 17.442], [1.362, 6.607, 18.889], [7.951, 3.955, 10.349], [7.96, 3.932, 8.737], [3.571, 0.845, 5.593], [2.392, 4.998, 7.855], [4.218, 0.82, 15.115], [5.799, 6.713, 9.933], [7.11, 4.537, 14.844], [2.43, 1.911, 6.11], [3.578, 10.032, 11.114], [1.906, 5.233, 13.556], [3.012, 0.678, 10.09], [4.439, 0.126, 7.954], [2.478, 6.789, 16.187], [9.932, 1.533, 7.61], [8.186, 7.316, 14.273], [9.546, 10.195, 11.102], [4.837, 8.84, 15.669], [4.771, 2.489, 9.132], [6.374, 9.17, 15.56], [2.372, 5.467, 15.204], [3.667, 1.329, 8.756], [3.194, 6.402, 9.938], [2.744, 3.464, 5.682], [8.448, 7.494, 6.908], [4.883, 7.21, 12.121], [4.328, 8.839, 10.174], [3.612, 7.319, 6.638], [6.396, 4.795, 16.291], [7.721, 10.218, 6.17], [0.664, 5.128, 5.989], [2.115, 6.365, 8.687], [6.062, 6.389, 8.377], [9.364, 8.412, 14.113], [2.249, 4.91, 6.23], [8.604, 1.15, 8.463], [9.87, 1.815, 6.006], [3.768, 6.86, 17.089], [10.208, 8.821, 10.495], [8.693, 6.671, 10.458], [9.361, 3.34, 5.668], [0.924, 1.578, 5.541], [7.606, 2.42, 8.278], [9.434, 7.773, 8.186], [8.337, 8.736, 5.868], [9.87, 7.413, 9.694], [4.711, 6.505, 7.516], [2.483, 9.254, 11.971], [7.852, 10.403, 7.782], [8.217, 9.829, 11.991], [9.651, 4.77, 6.412], [9.295, 4.494, 7.984], [0.714, 6.515, 9.465], [6.132, 10.405, 5.824], [3.072, 6.178, 5.582], [8.364, 5.72, 14.862], [4.128, 8.732, 6.052], [7.008, 7.414, 7.602], [8.808, 6.131, 6.078], [6.715, 4.896, 8.366], [2.352, 7.602, 7.648], [2.222, 1.589, 19.204], [8.712, 0.802, 5.426], [4.824, 10.588, 11.968], [2.51, 1.845, 7.737], [9.075, 0.744, 9.952], [7.702, 3.059, 14.808], [7.283, 7.734, 15.668], [8.901, 2.068, 23.294], [3.088, 9.923, 15.838], [8.88, 0.484, 19.304], [9.045, 0.584, 14.366], [6.893, 9.656, 14.106], [8.871, 3.819, 21.34], [4.908, 2.146, 19.68], [7.684, 4.708, 18.858], [1.216, 9.054, 23.368], [7.311, 9.689, 19.179], [5.044, 5.11, 19.704], [2.515, 5.579, 19.393], [5.025, 5.556, 21.824], [8.904, 9.06, 23.304], [8.868, 10.807, 21.348], [1.59, 10.496, 14.584], [6.145, 3.81, 21.528], [3.655, 2.061, 23.306], [8.874, 7.318, 21.339], [6.61, 7.1, 18.466], [0.901, 7.313, 21.539], [2.955, 3.582, 19.296], [6.22, 4.967, 13.538], [1.209, 6.384, 17.236], [3.656, 9.051, 23.294], [7.615, 7.309, 22.92], [4.077, 3.708, 17.724], [10.281, 5.564, 21.826], [9.125, 7.338, 17.856], [10.596, 0.282, 12.188], [7.609, 3.814, 22.92], [3.622, 7.29, 21.346], [8.22, 7.926, 19.411], [5.899, 0.462, 18.408], [10.281, 9.059, 21.837], [3.615, 10.813, 21.35], [3.616, 3.801, 21.34], [3.654, 5.547, 23.3], [10.282, 2.062, 21.832], [1.214, 2.062, 23.363], [1.212, 5.562, 23.358], [7.612, 10.811, 22.928], [8.325, 1.471, 15.875], [7.408, 7.205, 12.904], [0.893, 3.812, 21.542], [2.366, 10.808, 22.938], [6.466, 9.057, 23.352], [0.894, 10.809, 21.554], [4.234, 2.522, 15.928], [7.796, 6.073, 17.141], [6.46, 5.56, 23.35], [4.684, 9.231, 19.665], [8.902, 5.568, 23.291], [0.923, 1.549, 17.504], [6.013, 3.566, 18.644], [5.294, 3.973, 11.503], [1.029, 3.628, 18.212], [2.364, 7.304, 22.931], [2.837, 10.117, 19.21], [10.49, 5.834, 19.625], [5.024, 2.061, 21.83], [9.846, 9.202, 19.769], [6.462, 2.067, 23.353], [10.061, 2.12, 19.682], [7.374, 1.844, 19.05], [5.032, 9.055, 21.828], [9.608, 4.066, 19.03], [6.14, 10.811, 21.544], [1.701, 10.219, 17.472], [2.365, 3.808, 22.929], [6.147, 7.306, 21.53], [4.523, 3.298, 14.188], [1.052, 3.849, 13.827], [10.202, 2.359, 15.856], [4.418, 7.043, 19.008], [7.182, 5.644, 11.373], [8.466, 9.826, 13.598], [5.236, 3.163, 10.29], [3.322, 5.034, 12.786], [9.365, 4.636, 17.134], [2.041, 8.094, 19.146], [0.707, 4.257, 16.069], [1.103, 6.523, 13.129], [2.18, 8.094, 15.298], [0.491, 1.568, 13.843], [4.063, 10.643, 17.691], [2.209, 2.406, 16.215], [6.924, 10.316, 16.618], [6.175, 9.037, 12.181], [5.979, 2.146, 17.056], [1.064, 8.671, 13.334]]}, "run_times": ["melt and quench of 2 cells with the learned potential PET-MAD, 64 runs (163 atoms): 3,358 to 9,322 s each on 4 vCPUs (AMD EPYC).", "r²SCAN relaxation in VASP, 128 runs (163 atoms): 1,114 to 22,033 s each on 16 vCPUs (AMD EPYC, Intel Xeon).", "HSE06 single point in VASP, 4 runs (163 atoms): 1,211 to 2,397 s each on 16 vCPUs (AMD EPYC, Intel Xeon)."]}